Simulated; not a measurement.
{"formula": "HfFe2", "space_group": "Fd-3m", "property": "Bader charges", "method": {"name": "r²SCAN, with Bader's analysis of the density", "program": "our DFT code", "known_error": "In our tests on over 100 crystals, our DFT code's and VASP's mean charges of an element differed by 0.01 e in the median, and by about 0.3 e at most, in perchlorates, where our DFT code's match a calculation with all the electrons."}, "notes": ["A Bader charge is not an oxidation state: in a salt it's usually smaller, and in an alloy it also counts how the atoms share the space.", "Our own script averages the atoms' charges, and gives any maximum of the density on a bond between two like atoms of a non-metal or metalloid to those atoms.", "Electrons between the atoms, as in an electride, count as an atom's unless the density has a maximum there.", "The values leave out spin–orbit coupling.", "The remaining notes are on the crystal's structure and ground state.", "r²SCAN can give a metal moments that are too large, or that the real one lacks, and can choose the wrong order."], "values": {"mean_charges_e": {"Hf": 1.3, "Fe": -0.65}, "mean_basin_volumes_Å3": {"Hf": 14.4, "Fe": 14.5}}, "structure": {"origin_choice": 2, "cell": {"a": 7.031}, "sites": [["Hf", "8a", 0.125, 0.125, 0.125], ["Fe", "16d", 0.5, 0.5, 0.5]], "relaxed_in": "r²SCAN", "starting_structure": "a calculated one from the Materials Project"}, "ground_state": {"method": "r²SCAN", "program": "our DFT code", "energy_above_hull_meV_per_atom": 0, "magnetic_order": "ferrimagnetic"}, "run_times": {"this_property": ["Our DFT code, r²SCAN single point with Bader charges (6 atoms, 1,024 k-points, spin-polarised): 13 s on 4 vCPUs (AMD EPYC)."]}}